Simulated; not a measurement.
{"material": "Nb₆C₅ on diamond(110)", "family": "contacts to diamond", "design": {"semiconductor": "diamond", "face": "(110)", "contact": "Nb6C5", "termination": null}, "name": "Nb₆C₅ on diamond(110)", "semiconductor": "diamond", "semiconductor_face": "(110)", "contact": "Nb6C5", "contact_structure": "relaxed from COD 1536531", "contact_space_group": "C2/m", "spin": "none, so any magnetic order is left out", "terminating_element": null, "segregated_element": null, "method": "Periodic cells of alternating semiconductor and contact, each with two interfaces and its own orientation of the contact, which takes the strain. The learned potential PET-MAD chose each cell's endings and arrangement. Our DFT code then relaxed all but the semiconductor's middle in r²SCAN (PAW, 480 eV). A barrier joins r²SCAN's Fermi level to the bulk's HSE06 band edges through the electrostatic potential in that middle, with spin–orbit coupling in the valence edge. It and the interface energy are means of the cell's two interfaces. The interface energy is against the bulk semiconductor and the strained contact, whose strain energy is the learned potential's, at the chemical potentials given, which are in the middle of any range that is left free, and against the pure element for any added atoms. That with no reservoir has each cell at the potentials that favour it least, of those that the two crystals allow. A relaxation has settled once its forces are under 0.12 eV/Å and the next step promises under 0.03 eV, or once they are under 0.35 eV/Å and two steps have gained under 0.03 eV.", "check_against_measurements": {"summary": "This method failed its comparison with measurements on such contacts. Against published hole barriers of 38 contacts on bare or terminated diamond, it was 0.62 eV off (root mean square), and 0.31 eV too high on average. The difference between two contacts or terminations was 0.66 eV off, which ties with the 0.67 eV of predicting none. Compounds and interface energies are unchecked. That comparison came before terminated faces were made to keep their order, and a rerun of most of those cases was no better. The calculated gap is 5.30 eV, against a measured 5.47 (as quoted by Baumann and Nemanich, Journal of Applied Physics 83, 2072, 1998). So these values are this method's, and aren't known to be a real contact's.", "properties": {}}, "notes": ["every interface is clean and at 0 K; the search lets the outer 3 to 4 Å of each crystal mix, which for a reactive metal can take up most or all of the contact, as that may be only 11 Å thick", "the search is short and can miss the lowest arrangement, and the barriers have no image lowering or band bending", "the k-mesh is shifted to leave out the zone's centre, so states at a band's very edge aren't sampled; a negative barrier means that the Fermi level lies in the band, and its size is rough", "VASP supplied the band edges' small steps from the k-mesh to the true extrema, and the spin–orbit shift"], "electron_barrier_eV": 4.31, "hole_barrier_eV": 0.98, "hse06_band_gap_eV": 5.3, "interface_energy_J_per_m2": 5.08, "interface_energy_with_no_reservoir_J_per_m2": 5.08, "values_are": "means over the cells", "cells_without_a_result": 0, "barrier_standard_error_eV": 0.1, "barrier_standard_error_is": "from the 0.14 eV by which such a contact's cells usually scatter", "chemical_potentials_against_the_elements_eV": {"C": 0.0, "Nb": -1.38}, "cells": [{"contact_face": "(010)", "contact_strains_percent": [-2.4, -2.8], "area_angstrom2": 53.8, "formula": "C220Nb32", "electron_barrier_eV": 4.33, "hole_barrier_eV": 0.97, "interface_energy_J_per_m2": 5.03, "k_mesh": [4, 4, 1], "largest_force_eV_per_angstrom": 0.273, "relaxation_settled": true, "thickest_mixed_layer_angstrom": 0.0, "contact_atoms": 59, "contact_atoms_over_3.6_angstrom_from_the_semiconductors": 30, "structure_from_the_learned_potential": {"lattice_angstrom": [[5.035, 3.561, 0.0], [-5.035, 7.121, 0.0], [-2.24, -1.626, 33.705]], "species": ["C", "C", "Nb", "Nb", "Nb", "Nb", "Nb", "Nb", "C", "C", "Nb", "Nb", "C", "C", "Nb", "Nb", "Nb", "Nb", "C", "C", "C", "C", "C", "C", "C", "C", "C", "C", "C", "C", "C", "C", "C", "C", "C", "C", "C", "C", "C", "C", "C", "C", "C", "C", "C", "C", "C", "C", "C", "C", "C", "C", "C", "C", "C", "C", "C", "C", "C", "C", "C", "C", "C", "C", "C", "C", "C", "C", "C", "C", "C", "C", "C", "C", "C", "C", "C", "C", "C", "C", "C", "C", "C", "C", "C", "C", "C", "C", "C", "C", "C", "C", "C", "C", "C", "C", "C", "C", "C", "C", "C", "C", "C", "C", "C", "C", "C", "C", "C", "C", "C", "C", "C", "C", "C", "C", "C", "C", "C", "C", "C", "C", "C", "C", "C", "C", "C", "C", "C", "C", "C", "C", "C", "C", "C", "C", "C", "C", "C", "C", "C", "C", "C", "C", "C", "C", "C", "C", "C", "C", "C", "C", "C", "C", "C", "C", "C", "C", "C", "C", "C", "C", "C", "C", "C", "C", "C", "C", "C", "C", "C", "C", "C", "C", "C", "C", "C", "C", "C", "C", "C", "C", "C", "C", "C", "C", "C", "C", "C", "C", "C", "C", "C", "C", "C", "C", "C", "C", "C", "C", "C", "C", "C", "C", "C", "C", "C", "C", "C", "C", "C", "C", "C", "C", "C", "C", "C", "C", "Nb", "Nb", "Nb", "Nb", "C", "C", "Nb", "Nb", "C", "C", "Nb", "Nb", "Nb", "Nb", "Nb", "Nb", "C", "C", "C", "C", "C", "C", "Nb", "Nb", "Nb", "Nb", "Nb", "Nb", "Nb", "Nb", "C", "C", "C", "C"], "cartesian_positions_angstrom": [[1.136, 0.825, -14.425], [1.103, 6.14, -14.439], [-2.697, 6.201, -14.463], [-0.109, 2.538, -14.457], [-0.128, 7.859, -14.411], [2.303, 4.404, -14.405], [4.872, 3.45, -12.894], [2.331, 6.994, -12.894], [1.104, 8.772, -12.876], [3.613, 5.213, -12.875], [-0.179, 5.252, -12.798], [2.286, 1.648, -12.762], [-1.341, 7.092, -12.784], [1.171, 3.542, -12.771], [-2.711, 6.245, -11.438], [-0.204, 2.699, -11.433], [-0.014, 7.996, -11.163], [2.507, 4.441, -11.154], [-1.353, 4.51, -10.796], [1.171, 0.951, -10.803], [-4.88, 6.988, -10.75], [-2.367, 3.426, -10.739], [0.004, 6.243, -9.502], [2.528, 2.67, -9.503], [1.274, 1.778, -9.475], [-1.248, 5.342, -9.471], [1.256, 5.376, -9.459], [-1.258, 8.928, -9.458], [-0.012, 9.796, -9.454], [2.508, 6.237, -9.441], [-3.776, 5.368, -9.393], [-1.26, 1.804, -9.39], [-0.0, 2.611, -9.323], [-2.522, 6.183, -9.328], [-1.26, 8.015, -8.208], [-0.011, 7.115, -8.198], [1.268, 4.457, -8.208], [2.512, 3.546, -8.208], [-1.242, 4.434, -8.183], [-3.771, 7.993, -8.186], [0.016, 3.569, -8.179], [1.242, 7.994, -8.186], [-2.51, 7.128, -8.177], [3.759, 4.43, -8.188], [-2.521, 3.585, -8.175], [-0.013, 0.008, -8.177], [-0.002, 6.222, -6.932], [-1.26, 5.335, -6.923], [-1.258, 8.899, -6.93], [1.264, 5.34, -6.929], [1.26, 1.776, -6.925], [2.518, 6.236, -6.93], [2.514, 2.669, -6.932], [0.001, 9.793, -6.922], [-2.515, 6.233, -6.907], [-1.262, 1.775, -6.919], [0.003, 2.671, -6.91], [1.257, 8.898, -6.912], [1.26, 4.455, -5.664], [-1.257, 8.008, -5.664], [-2.516, 3.563, -5.667], [-0.002, 7.113, -5.672], [2.512, 3.555, -5.668], [-0.001, 10.683, -5.662], [-3.77, 8.008, -5.662], [-1.255, 4.45, -5.658], [-2.514, 7.116, -5.657], [0.002, 3.559, -5.658], [1.254, 8.009, -5.654], [3.769, 4.448, -5.655], [-1.263, 8.899, -4.406], [-0.001, 6.231, -4.408], [1.257, 5.341, -4.401], [1.257, 1.776, -4.402], [-1.267, 1.782, -4.403], [-1.261, 5.343, -4.405], [2.512, 6.236, -4.406], [2.515, 2.669, -4.408], [-2.519, 6.233, -4.401], [1.258, 8.905, -4.399], [-0.006, 9.791, -4.402], [-0.003, 2.667, -4.402], [-2.518, 7.121, -3.147], [1.259, 8.011, -3.147], [2.518, 3.561, -3.147], [-3.777, 8.011, -3.147], [0.0, 3.561, -3.147], [3.777, 4.451, -3.147], [0.0, 7.121, -3.147], [-1.259, 4.451, -3.147], [0.0, 0.0, -3.147], [-1.259, 8.011, -3.147], [-2.518, 3.561, -3.147], [1.259, 4.451, -3.147], [-1.259, 8.902, -1.888], [-2.518, 6.231, -1.888], [3.777, 5.341, -1.888], [2.518, 2.67, -1.888], [1.259, 5.341, -1.888], [0.0, 2.67, -1.888], [-3.777, 5.341, -1.888], [0.0, 6.231, -1.888], [1.259, 1.78, -1.888], [0.0, 9.792, -1.888], [-1.259, 5.341, -1.888], [2.518, 6.231, -1.888], [0.0, 0.0, -0.629], [-1.259, 8.011, -0.629], [0.0, 3.561, -0.629], [3.777, 4.451, -0.629], [-2.518, 3.561, -0.629], [1.259, 4.451, -0.629], [-2.518, 7.121, -0.629], [1.259, 8.011, -0.629], [2.518, 3.561, -0.629], [1.259, 0.89, -0.629], [0.0, 7.121, -0.629], [-1.259, 4.451, -0.629], [1.259, 1.78, 0.629], [0.0, 9.792, 0.629], [1.259, 5.341, 0.629], [0.0, 2.67, 0.629], [-1.259, 5.341, 0.629], [2.518, 6.231, 0.629], [-1.259, 8.902, 0.629], [-2.518, 6.231, 0.629], [-1.259, 1.78, 0.629], [2.518, 2.67, 0.629], [-3.777, 5.341, 0.629], [0.0, 6.231, 0.629], [2.518, 3.561, 1.888], [1.259, 0.89, 1.888], [-2.518, 3.561, 1.888], [1.259, 4.451, 1.888], [0.0, 7.121, 1.888], [-1.259, 4.451, 1.888], [0.0, 0.0, 1.888], [-1.259, 8.011, 1.888], [0.0, 3.561, 1.888], [3.777, 4.451, 1.888], [-2.518, 7.121, 1.888], [1.259, 8.011, 1.888], [-1.259, 1.78, 3.147], [2.518, 2.67, 3.147], [-1.259, 5.341, 3.147], [2.518, 6.231, 3.147], [-3.777, 5.341, 3.147], [0.0, 6.231, 3.147], [1.259, 1.78, 3.147], [0.0, 9.792, 3.147], [1.259, 5.341, 3.147], [0.0, 2.67, 3.147], [-1.259, 8.902, 3.147], [-2.518, 6.231, 3.147], [0.003, 0.001, 4.404], [-2.513, 7.124, 4.404], [-2.516, 3.561, 4.402], [0.002, 3.558, 4.408], [2.518, 3.56, 4.404], [3.777, 4.449, 4.399], [-3.773, 8.014, 4.403], [-1.256, 4.452, 4.404], [0.001, 7.12, 4.404], [-1.254, 8.014, 4.402], [1.26, 4.452, 4.408], [1.258, 8.01, 4.403], [0.0, 9.788, 5.656], [2.52, 6.233, 5.658], [0.0, 2.671, 5.669], [-2.518, 6.234, 5.664], [1.258, 1.782, 5.659], [-1.259, 5.347, 5.657], [2.519, 2.668, 5.664], [1.26, 5.347, 5.662], [-1.257, 1.78, 5.656], [-1.258, 8.901, 5.659], [0.002, 6.231, 5.662], [-3.773, 5.342, 5.658], [-2.516, 3.564, 6.907], [0.003, 0.003, 6.902], [-1.252, 4.458, 6.912], [-3.77, 8.016, 6.915], [0.003, 3.565, 6.927], [-2.512, 7.129, 6.921], [1.263, 4.453, 6.92], [-1.251, 8.012, 6.918], [2.525, 3.567, 6.924], [0.006, 7.123, 6.924], [3.779, 4.457, 6.924], [1.258, 8.015, 6.924], [0.007, 2.658, 8.175], [-2.511, 6.221, 8.167], [2.509, 6.223, 8.175], [-0.005, 9.787, 8.172], [1.272, 1.805, 8.175], [-1.248, 5.361, 8.179], [-3.782, 5.359, 8.185], [-1.267, 1.8, 8.184], [2.526, 2.674, 8.191], [1.255, 5.337, 8.198], [0.004, 6.235, 8.194], [-1.257, 8.901, 8.189], [0.009, 0.048, 9.322], [-2.513, 3.609, 9.322], [-3.778, 7.988, 9.374], [-1.262, 4.423, 9.381], [-2.506, 7.121, 9.437], [0.014, 3.562, 9.443], [1.269, 4.42, 9.45], [-1.257, 7.986, 9.439], [3.77, 4.441, 9.463], [1.249, 8.005, 9.467], [2.514, 3.553, 9.485], [-0.009, 7.116, 9.49], [-2.659, 6.371, 10.73], [-0.143, 2.809, 10.738], [-1.159, 1.724, 10.788], [-3.672, 5.288, 10.79], [2.528, 1.79, 11.142], [0.015, 5.358, 11.149], [-4.841, 7.091, 11.422], [-2.332, 3.543, 11.424], [-1.179, 9.804, 12.767], [1.333, 6.253, 12.777], [2.745, 4.579, 12.744], [0.168, 8.096, 12.788], [-1.113, 4.569, 12.861], [1.41, 1.008, 12.862], [-2.343, 6.344, 12.877], [0.157, 2.771, 12.878], [-2.313, 8.938, 14.39], [0.12, 5.486, 14.395], [0.099, 0.124, 14.444], [-2.351, 3.584, 14.449], [-1.112, 7.204, 14.424], [-1.148, 1.836, 14.409], [-3.64, 8.089, 16.017], [1.399, 6.305, 16.022], [-1.13, 4.521, 16.042], [-1.122, 9.869, 16.042], [0.115, 2.709, 16.119], [0.12, 8.051, 16.08], [2.667, 4.562, 16.113], [-2.369, 6.343, 16.128], [-4.92, 7.156, 17.576], [0.116, 5.375, 17.558], [2.668, 1.886, 17.569], [-2.371, 3.668, 17.611], [-1.13, 1.846, 17.651], [-1.121, 7.194, 17.648], [1.389, 3.628, 17.674], [-3.649, 5.412, 17.669]]}, "structure_relaxed_in_r2scan": {"lattice_angstrom": [[5.035, 3.561, 0.0], [-5.035, 7.121, 0.0], [-2.239, -1.563, 33.691]], "species": ["C", "C", "Nb", "Nb", "Nb", "Nb", "Nb", "Nb", "C", "C", "Nb", "Nb", "C", "C", "Nb", "Nb", "Nb", "Nb", "C", "C", "C", "C", "C", "C", "C", "C", "C", "C", "C", "C", "C", "C", "C", "C", "C", "C", "C", "C", "C", "C", "C", "C", "C", "C", "C", "C", "C", "C", "C", "C", "C", "C", "C", "C", "C", "C", "C", "C", "C", "C", "C", "C", "C", "C", "C", "C", "C", "C", "C", "C", "C", "C", "C", "C", "C", "C", "C", "C", "C", "C", "C", "C", "C", "C", "C", "C", "C", "C", "C", "C", "C", "C", "C", "C", "C", "C", "C", "C", "C", "C", "C", "C", "C", "C", "C", "C", "C", "C", "C", "C", "C", "C", "C", "C", "C", "C", "C", "C", "C", "C", "C", "C", "C", "C", "C", "C", "C", "C", "C", "C", "C", "C", "C", "C", "C", "C", "C", "C", "C", "C", "C", "C", "C", "C", "C", "C", "C", "C", "C", "C", "C", "C", "C", "C", "C", "C", "C", "C", "C", "C", "C", "C", "C", "C", "C", "C", "C", "C", "C", "C", "C", "C", "C", "C", "C", "C", "C", "C", "C", "C", "C", "C", "C", "C", "C", "C", "C", "C", "C", "C", "C", "C", "C", "C", "C", "C", "C", "C", "C", "C", "C", "C", "C", "C", "C", "C", "C", "C", "C", "C", "C", "C", "C", "C", "C", "C", "C", "C", "Nb", "Nb", "Nb", "Nb", "C", "C", "Nb", "Nb", "C", "C", "Nb", "Nb", "Nb", "Nb", "Nb", "Nb", "C", "C", "C", "C", "C", "C", "Nb", "Nb", "Nb", "Nb", "Nb", "Nb", "Nb", "Nb", "C", "C", "C", "C"], "cartesian_positions_angstrom": [[1.129, 0.793, -14.436], [1.114, 6.112, -14.402], [-2.709, 6.185, -14.472], [-0.088, 2.498, -14.46], [-0.112, 7.796, -14.391], [2.292, 4.4, -14.38], [4.876, 3.406, -12.883], [2.368, 7.003, -12.848], [1.103, 8.753, -12.879], [3.623, 5.182, -12.89], [-0.166, 5.225, -12.753], [2.277, 1.604, -12.719], [-1.353, 7.061, -12.766], [1.168, 3.484, -12.743], [-2.744, 6.227, -11.429], [-0.232, 2.643, -11.431], [0.016, 7.967, -11.151], [2.536, 4.403, -11.148], [-1.392, 4.493, -10.794], [1.167, 0.97, -10.752], [-4.882, 7.043, -10.736], [-2.426, 3.458, -10.715], [0.01, 6.223, -9.498], [2.532, 2.674, -9.483], [1.282, 1.788, -9.448], [-1.248, 5.339, -9.465], [1.258, 5.358, -9.45], [-1.257, 8.925, -9.458], [-0.013, 9.813, -9.428], [2.497, 6.241, -9.417], [-3.784, 5.374, -9.388], [-1.264, 1.808, -9.385], [-0.008, 2.619, -9.322], [-2.526, 6.177, -9.322], [-1.259, 8.011, -8.212], [-0.011, 7.114, -8.205], [1.263, 4.45, -8.203], [2.516, 3.551, -8.195], [-1.252, 4.438, -8.186], [-3.773, 8.001, -8.177], [0.007, 3.57, -8.178], [1.243, 7.99, -8.185], [-2.515, 7.132, -8.18], [3.764, 4.434, -8.179], [-2.524, 3.58, -8.168], [-0.009, 0.016, -8.167], [-0.004, 6.232, -6.932], [-1.257, 5.342, -6.928], [-1.261, 8.901, -6.934], [1.256, 5.347, -6.928], [1.262, 1.779, -6.925], [2.514, 6.234, -6.922], [2.515, 2.667, -6.924], [-0.005, 9.792, -6.918], [-2.516, 6.227, -6.911], [-1.261, 1.788, -6.919], [0.004, 2.668, -6.91], [1.254, 8.906, -6.923], [1.26, 4.453, -5.668], [-1.262, 8.01, -5.67], [-2.521, 3.569, -5.665], [-0.004, 7.123, -5.667], [2.516, 3.561, -5.663], [-0.005, 10.687, -5.661], [-3.779, 8.012, -5.663], [-1.258, 4.452, -5.664], [-2.521, 7.124, -5.663], [0.0, 3.565, -5.662], [1.252, 8.014, -5.665], [3.77, 4.454, -5.662], [-1.261, 8.899, -4.408], [0.001, 6.23, -4.409], [1.262, 5.343, -4.406], [1.256, 1.78, -4.403], [-1.258, 1.783, -4.403], [-1.259, 5.344, -4.406], [2.52, 6.234, -4.408], [2.517, 2.667, -4.407], [-2.518, 6.232, -4.406], [1.258, 8.904, -4.404], [-0.003, 9.79, -4.406], [-0.0, 2.672, -4.406], [-2.518, 7.121, -3.147], [1.259, 8.011, -3.147], [2.518, 3.561, -3.147], [-3.777, 8.011, -3.147], [0.0, 3.561, -3.147], [3.777, 4.451, -3.147], [0.0, 7.121, -3.147], [-1.259, 4.451, -3.147], [0.0, 0.0, -3.147], [-1.259, 8.011, -3.147], [-2.518, 3.561, -3.147], [1.259, 4.451, -3.147], [-1.259, 8.902, -1.888], [-2.518, 6.231, -1.888], [3.777, 5.341, -1.888], [2.518, 2.67, -1.888], [1.259, 5.341, -1.888], [0.0, 2.67, -1.888], [-3.777, 5.341, -1.888], [0.0, 6.231, -1.888], [1.259, 1.78, -1.888], [0.0, 9.792, -1.888], [-1.259, 5.341, -1.888], [2.518, 6.231, -1.888], [0.0, 0.0, -0.629], [-1.259, 8.011, -0.629], [0.0, 3.561, -0.629], [3.777, 4.451, -0.629], [-2.518, 3.561, -0.629], [1.259, 4.451, -0.629], [-2.518, 7.121, -0.629], [1.259, 8.011, -0.629], [2.518, 3.561, -0.629], [1.259, 0.89, -0.629], [0.0, 7.121, -0.629], [-1.259, 4.451, -0.629], [1.259, 1.78, 0.629], [0.0, 9.792, 0.629], [1.259, 5.341, 0.629], [0.0, 2.67, 0.629], [-1.259, 5.341, 0.629], [2.518, 6.231, 0.629], [-1.259, 8.902, 0.629], [-2.518, 6.231, 0.629], [-1.259, 1.78, 0.629], [2.518, 2.67, 0.629], [-3.777, 5.341, 0.629], [0.0, 6.231, 0.629], [2.518, 3.561, 1.888], [1.259, 0.89, 1.888], [-2.518, 3.561, 1.888], [1.259, 4.451, 1.888], [0.0, 7.121, 1.888], [-1.259, 4.451, 1.888], [0.0, 0.0, 1.888], [-1.259, 8.011, 1.888], [0.0, 3.561, 1.888], [3.777, 4.451, 1.888], [-2.518, 7.121, 1.888], [1.259, 8.011, 1.888], [-1.259, 1.78, 3.147], [2.518, 2.67, 3.147], [-1.259, 5.341, 3.147], [2.518, 6.231, 3.147], [-3.777, 5.341, 3.147], [0.0, 6.231, 3.147], [1.259, 1.78, 3.147], [0.0, 9.792, 3.147], [1.259, 5.341, 3.147], [0.0, 2.67, 3.147], [-1.259, 8.902, 3.147], [-2.518, 6.231, 3.147], [0.0, 0.002, 4.402], [-2.516, 7.119, 4.406], [-2.522, 3.556, 4.406], [-0.004, 3.558, 4.408], [2.515, 3.559, 4.407], [3.774, 4.448, 4.405], [-3.774, 8.01, 4.405], [-1.263, 4.446, 4.403], [-0.002, 7.12, 4.409], [-1.259, 8.012, 4.408], [1.256, 4.447, 4.406], [1.257, 8.01, 4.406], [-0.0, 9.791, 5.658], [2.517, 6.227, 5.664], [0.004, 2.667, 5.666], [-2.515, 6.223, 5.661], [1.262, 1.777, 5.665], [-1.254, 5.339, 5.661], [2.519, 2.669, 5.668], [1.258, 5.338, 5.668], [-1.257, 1.78, 5.665], [-1.258, 8.901, 5.669], [0.004, 6.228, 5.667], [-3.778, 5.341, 5.666], [-2.527, 3.556, 6.917], [0.003, 0.004, 6.908], [-1.265, 4.443, 6.918], [-3.767, 8.007, 6.922], [-0.005, 3.558, 6.927], [-2.509, 7.117, 6.918], [1.255, 4.443, 6.927], [-1.258, 8.015, 6.933], [2.518, 3.562, 6.93], [-0.002, 7.122, 6.932], [3.774, 4.446, 6.924], [1.254, 8.009, 6.929], [0.002, 2.642, 8.171], [-2.509, 6.214, 8.166], [2.502, 6.213, 8.188], [0.001, 9.785, 8.18], [1.272, 1.796, 8.183], [-1.249, 5.354, 8.182], [-3.778, 5.351, 8.187], [-1.272, 1.786, 8.177], [2.523, 2.675, 8.199], [1.244, 5.334, 8.205], [-0.001, 6.238, 8.205], [-1.255, 8.905, 8.21], [0.009, 0.051, 9.326], [-2.511, 3.612, 9.325], [-3.768, 7.979, 9.387], [-1.253, 4.415, 9.388], [-2.494, 7.106, 9.421], [0.01, 3.534, 9.429], [1.254, 4.425, 9.456], [-1.257, 7.994, 9.453], [3.75, 4.438, 9.448], [1.246, 8.009, 9.466], [2.499, 3.552, 9.487], [-0.012, 7.125, 9.501], [-2.61, 6.329, 10.718], [-0.155, 2.744, 10.737], [-1.168, 1.696, 10.753], [-3.644, 5.294, 10.795], [2.5, 1.822, 11.152], [-0.018, 5.377, 11.153], [-4.806, 7.142, 11.433], [-2.294, 3.559, 11.431], [-1.17, 9.862, 12.745], [1.35, 6.285, 12.768], [2.756, 4.621, 12.72], [0.163, 8.12, 12.755], [-1.106, 4.592, 12.881], [1.41, 1.042, 12.892], [-2.371, 6.342, 12.85], [0.156, 2.818, 12.884], [-2.295, 8.944, 14.382], [0.11, 5.549, 14.393], [0.085, 0.164, 14.462], [-2.329, 3.599, 14.475], [-1.117, 7.234, 14.404], [-1.132, 1.87, 14.438], [-3.635, 8.121, 16.003], [1.394, 6.326, 16.019], [-1.122, 4.55, 16.034], [-1.13, 9.899, 16.034], [0.122, 2.739, 16.163], [0.129, 8.085, 16.126], [2.674, 4.593, 16.149], [-2.363, 6.373, 16.168], [-4.916, 7.189, 17.544], [0.121, 5.409, 17.525], [2.671, 1.922, 17.529], [-2.371, 3.697, 17.567], [-1.113, 1.883, 17.659], [-1.12, 7.232, 17.659], [1.393, 3.661, 17.69], [-3.636, 5.456, 17.674]]}}, {"contact_face": "(010)", "contact_strains_percent": [-2.4, -2.8], "area_angstrom2": 53.8, "formula": "C208Nb32", "electron_barrier_eV": 4.3, "hole_barrier_eV": 1.0, "interface_energy_J_per_m2": 5.13, "k_mesh": [4, 4, 1], "largest_force_eV_per_angstrom": 0.26, "relaxation_settled": true, "thickest_mixed_layer_angstrom": 0.0, "contact_atoms": 59, "contact_atoms_over_3.6_angstrom_from_the_semiconductors": 33, "structure_from_the_learned_potential": {"lattice_angstrom": [[-5.035, 3.561, 0.0], [-5.035, -7.121, 0.0], [-2.322, -2.501, 32.424]], "species": ["C", "C", "Nb", "Nb", "Nb", "Nb", "C", "Nb", "C", "Nb", "C", "Nb", "C", "Nb", "Nb", "Nb", "Nb", "Nb", "C", "C", "C", "C", "C", "C", "C", "C", "C", "C", "C", "C", "C", "C", "C", "C", "C", "C", "C", "C", "C", "C", "C", "C", "C", "C", "C", "C", "C", "C", "C", "C", "C", "C", "C", "C", "C", "C", "C", "C", "C", "C", "C", "C", "C", "C", "C", "C", "C", "C", "C", "C", "C", "C", "C", "C", "C", "C", "C", "C", "C", "C", "C", "C", "C", "C", "C", "C", "C", "C", "C", "C", "C", "C", "C", "C", "C", "C", "C", "C", "C", "C", "C", "C", "C", "C", "C", "C", "C", "C", "C", "C", "C", "C", "C", "C", "C", "C", "C", "C", "C", "C", "C", "C", "C", "C", "C", "C", "C", "C", "C", "C", "C", "C", "C", "C", "C", "C", "C", "C", "C", "C", "C", "C", "C", "C", "C", "C", "C", "C", "C", "C", "C", "C", "C", "C", "C", "C", "C", "C", "C", "C", "C", "C", "C", "C", "C", "C", "C", "C", "C", "C", "C", "C", "C", "C", "C", "C", "C", "C", "C", "C", "C", "C", "C", "C", "C", "C", "C", "C", "C", "C", "C", "C", "C", "C", "C", "C", "C", "C", "C", "C", "C", "C", "C", "C", "C", "C", "Nb", "Nb", "Nb", "Nb", "C", "C", "Nb", "Nb", "C", "C", "Nb", "Nb", "Nb", "Nb", "Nb", "Nb", "C", "C", "C", "C", "C", "C", "Nb", "Nb", "Nb", "Nb", "Nb", "Nb", "Nb", "Nb", "C", "C", "C", "C"], "cartesian_positions_angstrom": [[-6.649, -5.417, -13.14], [-6.636, -0.103, -13.152], [-2.801, -0.03, -13.199], [-5.419, -3.716, -13.167], [-5.432, 1.611, -13.166], [-7.865, -1.805, -13.116], [-4.113, 0.824, -11.652], [-5.401, -0.957, -11.573], [-1.545, -1.052, -11.597], [-2.896, -2.738, -11.527], [-6.664, -2.728, -11.543], [-5.369, -6.313, -11.495], [-4.054, -4.556, -11.5], [-7.82, -4.587, -11.409], [-2.824, -0.103, -10.2], [-5.398, -3.675, -10.122], [-5.277, 1.588, -10.011], [-7.86, -1.913, -9.886], [-9.404, -3.713, -9.822], [-6.445, -5.53, -9.717], [-3.94, -1.917, -9.51], [-4.902, -0.83, -9.447], [-6.301, -6.223, -8.284], [-9.987, -3.482, -8.268], [-7.571, -0.05, -8.21], [-3.78, -2.708, -8.185], [-6.314, 0.805, -8.183], [-5.044, -0.049, -8.164], [-3.773, 0.825, -8.165], [-2.505, 0.015, -8.099], [-6.308, -2.701, -8.079], [-5.053, -3.533, -8.037], [-8.766, -2.639, -8.038], [-7.541, -3.42, -8.001], [-5.032, 2.662, -6.992], [-3.785, 1.79, -6.972], [-7.55, -4.487, -6.966], [-6.287, 1.766, -6.962], [-6.286, -5.334, -6.961], [-2.504, -0.915, -6.934], [-3.766, -1.779, -6.915], [-7.565, -0.875, -6.899], [-6.297, -1.737, -6.883], [-5.031, -0.912, -6.896], [-5.04, -4.458, -6.878], [-3.779, -5.304, -6.852], [-10.067, -3.563, -5.695], [-1.257, 0.879, -5.694], [-3.774, 0.886, -5.68], [-2.513, -0.011, -5.666], [-6.286, 0.893, -5.668], [-5.029, 0.002, -5.666], [-2.517, -3.546, -5.648], [-3.779, -2.669, -5.657], [-7.553, -3.562, -5.649], [-6.299, -2.671, -5.642], [-5.044, -3.561, -5.63], [-8.811, -2.671, -5.643], [-3.774, 1.778, -4.42], [-5.033, 2.67, -4.419], [-6.294, -5.351, -4.414], [-7.55, -4.459, -4.41], [-2.513, -0.89, -4.403], [-7.556, -0.89, -4.4], [-3.775, -1.776, -4.403], [-5.037, -0.889, -4.407], [-1.252, -1.779, -4.41], [-5.041, -4.457, -4.39], [-6.3, -1.779, -4.396], [-3.78, -5.348, -4.391], [-7.553, -3.561, -3.147], [-3.777, 0.89, -3.147], [-5.036, -3.561, -3.147], [-1.259, 0.89, -3.147], [-5.036, 0.0, -3.147], [-6.294, -2.67, -3.147], [-7.553, 0.0, -3.147], [-8.812, -2.67, -3.147], [-2.518, 0.0, -3.147], [-3.777, -2.67, -3.147], [-5.036, 3.561, -3.147], [-6.294, 0.89, -3.147], [-6.294, -1.78, -1.888], [-7.553, -4.451, -1.888], [-3.777, -1.78, -1.888], [-5.036, -4.451, -1.888], [-3.777, 1.78, -1.888], [-5.036, -0.89, -1.888], [-1.259, -1.78, -1.888], [-7.553, -0.89, -1.888], [-6.294, -5.341, -1.888], [-2.518, -0.89, -1.888], [-8.812, -1.78, -1.888], [-5.036, 2.67, -1.888], [-5.036, 0.0, -0.629], [-6.294, -2.67, -0.629], [-2.518, 0.0, -0.629], [-3.777, -2.67, -0.629], [-7.553, -3.561, -0.629], [-3.777, 0.89, -0.629], [-5.036, 3.561, -0.629], [-6.294, 0.89, -0.629], [-5.036, -3.561, -0.629], [-1.259, 0.89, -0.629], [-7.553, 0.0, -0.629], [-8.812, -2.67, -0.629], [-3.777, 1.78, 0.629], [-5.036, -0.89, 0.629], [-6.294, -5.341, 0.629], [-2.518, -0.89, 0.629], [-6.294, -1.78, 0.629], [-7.553, -4.451, 0.629], [-8.812, -1.78, 0.629], [-5.036, 2.67, 0.629], [-3.777, -1.78, 0.629], [-5.036, -4.451, 0.629], [-6.294, 1.78, 0.629], [-7.553, -0.89, 0.629], [-7.553, -3.561, 1.888], [-3.777, 0.89, 1.888], [-5.036, -3.561, 1.888], [-1.259, 0.89, 1.888], [-5.036, 0.0, 1.888], [-6.294, -2.67, 1.888], [-7.553, 0.0, 1.888], [-8.812, -2.67, 1.888], [-2.518, 0.0, 1.888], [-3.777, -2.67, 1.888], [-5.036, 3.561, 1.888], [-6.294, 0.89, 1.888], [-6.294, -1.78, 3.147], [-7.553, -4.451, 3.147], [-3.777, -1.78, 3.147], [-5.036, -4.451, 3.147], [-3.777, 1.78, 3.147], [-5.036, -0.89, 3.147], [-6.294, 1.78, 3.147], [-7.553, -0.89, 3.147], [-6.294, -5.341, 3.147], [-2.518, -0.89, 3.147], [-8.812, -1.78, 3.147], [-5.036, 2.67, 3.147], [-7.55, -3.562, 4.404], [-2.518, -3.559, 4.399], [-6.291, 0.888, 4.406], [-5.033, -3.561, 4.403], [-8.807, -2.671, 4.405], [-5.028, -0.003, 4.402], [-6.292, -2.674, 4.398], [-3.776, -2.674, 4.404], [-5.032, -7.118, 4.401], [-1.258, 0.891, 4.401], [-3.771, 0.889, 4.405], [-2.516, -0.003, 4.408], [-7.556, -4.446, 5.659], [-5.032, -0.892, 5.661], [-7.553, -0.888, 5.658], [-3.776, -5.343, 5.659], [-5.034, -4.448, 5.663], [-5.036, 2.671, 5.662], [-6.299, 1.78, 5.666], [-3.775, -1.788, 5.663], [-6.295, -1.783, 5.657], [-3.775, 1.781, 5.658], [-2.523, -0.891, 5.666], [-6.297, -5.34, 5.665], [-5.029, 0.001, 6.909], [-7.553, -3.561, 6.911], [-6.293, 0.888, 6.917], [-8.818, -2.668, 6.919], [-7.552, -0.0, 6.923], [-1.26, 0.89, 6.924], [-5.036, -3.555, 6.924], [-3.774, -2.67, 6.93], [-0.004, 0.002, 6.924], [-6.293, -2.672, 6.919], [-3.772, 0.897, 6.926], [-2.519, -0.001, 6.928], [-5.016, -0.899, 8.172], [-7.55, -0.91, 8.171], [-7.548, -4.456, 8.182], [-1.27, -1.765, 8.179], [-3.785, -5.319, 8.181], [-5.044, 2.653, 8.165], [-6.272, -1.764, 8.174], [-3.771, 1.805, 8.178], [-5.038, -4.442, 8.194], [-6.293, -5.343, 8.2], [-2.519, -0.886, 8.203], [-3.767, -1.784, 8.202], [-7.551, -3.503, 9.321], [-5.034, 0.052, 9.314], [-8.811, -2.704, 9.374], [-6.291, 0.857, 9.378], [-0.015, -0.003, 9.43], [-2.529, -3.566, 9.439], [-3.778, -2.704, 9.445], [-1.264, 0.862, 9.453], [-6.277, -2.675, 9.458], [-3.768, 0.897, 9.459], [-5.026, -3.568, 9.492], [-2.517, 0.003, 9.492], [-4.895, 2.805, 10.725], [-7.403, -0.763, 10.732], [-6.383, -1.846, 10.786], [-3.878, 1.725, 10.783], [-5.043, -5.33, 11.142], [-2.528, -1.759, 11.147], [-7.75, -3.594, 11.421], [-5.225, -0.014, 11.421], [-6.382, -4.437, 12.767], [-3.858, -0.865, 12.766], [-5.262, -2.542, 12.742], [-2.694, 0.974, 12.792], [-8.97, -2.552, 12.856], [-6.448, 1.013, 12.863], [-5.221, 2.794, 12.88], [-7.716, -0.785, 12.875], [-5.245, -5.303, 14.391], [-2.648, -1.631, 14.397], [-5.208, 0.023, 14.441], [-7.664, -3.435, 14.438], [-1.415, 0.084, 14.428], [-6.414, -1.725, 14.401], [-6.438, 0.967, 16.018], [-6.438, -4.375, 16.017], [-8.956, -2.597, 16.038], [-3.928, -0.811, 16.047], [-5.215, -2.594, 16.102], [-5.225, 2.75, 16.135], [-7.656, -0.814, 16.106], [-2.625, 0.967, 16.086], [-5.137, 0.072, 17.588], [-5.142, -5.274, 17.59], [-2.706, -1.691, 17.575], [-7.74, -3.486, 17.562], [-6.432, -1.711, 17.632], [-1.411, 0.08, 17.656], [-3.915, -3.49, 17.649], [-3.923, 1.854, 17.684]]}, "structure_relaxed_in_r2scan": {"lattice_angstrom": [[-5.035, 3.561, 0.0], [-5.035, -7.121, 0.0], [-2.287, -2.515, 32.455]], "species": ["C", "C", "Nb", "Nb", "Nb", "Nb", "C", "Nb", "C", "Nb", "C", "Nb", "C", "Nb", "Nb", "Nb", "Nb", "Nb", "C", "C", "C", "C", "C", "C", "C", "C", "C", "C", "C", "C", "C", "C", "C", "C", "C", "C", "C", "C", "C", "C", "C", "C", "C", "C", "C", "C", "C", "C", "C", "C", "C", "C", "C", "C", "C", "C", "C", "C", "C", "C", "C", "C", "C", "C", "C", "C", "C", "C", "C", "C", "C", "C", "C", "C", "C", "C", "C", "C", "C", "C", "C", "C", "C", "C", "C", "C", "C", "C", "C", "C", "C", "C", "C", "C", "C", "C", "C", "C", "C", "C", "C", "C", "C", "C", "C", "C", "C", "C", "C", "C", "C", "C", "C", "C", "C", "C", "C", "C", "C", "C", "C", "C", "C", "C", "C", "C", "C", "C", "C", "C", "C", "C", "C", "C", "C", "C", "C", "C", "C", "C", "C", "C", "C", "C", "C", "C", "C", "C", "C", "C", "C", "C", "C", "C", "C", "C", "C", "C", "C", "C", "C", "C", "C", "C", "C", "C", "C", "C", "C", "C", "C", "C", "C", "C", "C", "C", "C", "C", "C", "C", "C", "C", "C", "C", "C", "C", "C", "C", "C", "C", "C", "C", "C", "C", "C", "C", "C", "C", "C", "C", "C", "C", "C", "C", "C", "C", "Nb", "Nb", "Nb", "Nb", "C", "C", "Nb", "Nb", "C", "C", "Nb", "Nb", "Nb", "Nb", "Nb", "Nb", "C", "C", "C", "C", "C", "C", "Nb", "Nb", "Nb", "Nb", "Nb", "Nb", "Nb", "Nb", "C", "C", "C", "C"], "cartesian_positions_angstrom": [[-6.667, -5.385, -13.179], [-6.661, -0.059, -13.166], [-2.804, 0.029, -13.225], [-5.462, -3.687, -13.2], [-5.45, 1.638, -13.168], [-7.881, -1.75, -13.137], [-4.142, 0.869, -11.636], [-5.365, -0.956, -11.587], [-1.574, -0.99, -11.606], [-2.939, -2.685, -11.585], [-6.698, -2.668, -11.571], [-5.386, -6.28, -11.492], [-4.115, -4.504, -11.513], [-7.825, -4.556, -11.429], [-2.856, -0.074, -10.208], [-5.466, -3.604, -10.13], [-5.318, 1.67, -10.042], [-7.928, -1.881, -9.949], [-9.382, -3.673, -9.851], [-6.444, -5.526, -9.729], [-3.941, -1.914, -9.479], [-4.941, -0.903, -9.443], [-6.3, -6.228, -8.274], [-9.996, -3.484, -8.244], [-7.573, -0.038, -8.207], [-3.774, -2.703, -8.17], [-6.313, 0.816, -8.199], [-5.064, -0.07, -8.156], [-3.792, 0.804, -8.175], [-2.519, 0.009, -8.107], [-6.31, -2.714, -8.05], [-5.054, -3.531, -8.056], [-8.758, -2.633, -8.049], [-7.546, -3.416, -7.968], [-5.036, 2.659, -6.996], [-3.793, 1.773, -6.986], [-7.559, -4.51, -6.975], [-6.294, 1.761, -6.969], [-6.287, -5.342, -6.961], [-2.511, -0.916, -6.937], [-3.772, -1.785, -6.917], [-7.555, -0.865, -6.9], [-6.3, -1.735, -6.892], [-5.04, -0.912, -6.889], [-5.037, -4.456, -6.9], [-3.768, -5.292, -6.866], [-10.068, -3.571, -5.692], [-1.255, 0.873, -5.696], [-3.777, 0.88, -5.688], [-2.514, -0.01, -5.668], [-6.29, 0.892, -5.672], [-5.034, 0.001, -5.657], [-2.518, -3.544, -5.651], [-3.779, -2.67, -5.657], [-7.557, -3.56, -5.656], [-6.301, -2.673, -5.646], [-5.044, -3.562, -5.642], [-8.815, -2.671, -5.651], [-3.775, 1.772, -4.422], [-5.033, 2.664, -4.416], [-6.293, -5.352, -4.421], [-7.552, -4.465, -4.41], [-2.515, -0.892, -4.404], [-7.554, -0.888, -4.398], [-3.776, -1.78, -4.403], [-5.034, -0.891, -4.399], [-1.254, -1.782, -4.415], [-5.039, -4.455, -4.397], [-6.298, -1.775, -4.396], [-3.777, -5.343, -4.395], [-7.553, -3.561, -3.147], [-3.777, 0.89, -3.147], [-5.036, -3.561, -3.147], [-1.259, 0.89, -3.147], [-5.036, 0.0, -3.147], [-6.294, -2.67, -3.147], [-7.553, 0.0, -3.147], [-8.812, -2.67, -3.147], [-2.518, 0.0, -3.147], [-3.777, -2.67, -3.147], [-5.036, 3.561, -3.147], [-6.294, 0.89, -3.147], [-6.294, -1.78, -1.888], [-7.553, -4.451, -1.888], [-3.777, -1.78, -1.888], [-5.036, -4.451, -1.888], [-3.777, 1.78, -1.888], [-5.036, -0.89, -1.888], [-1.259, -1.78, -1.888], [-7.553, -0.89, -1.888], [-6.294, -5.341, -1.888], [-2.518, -0.89, -1.888], [-8.812, -1.78, -1.888], [-5.036, 2.67, -1.888], [-5.036, 0.0, -0.629], [-6.294, -2.67, -0.629], [-2.518, 0.0, -0.629], [-3.777, -2.67, -0.629], [-7.553, -3.561, -0.629], [-3.777, 0.89, -0.629], [-5.036, 3.561, -0.629], [-6.294, 0.89, -0.629], [-5.036, -3.561, -0.629], [-1.259, 0.89, -0.629], [-7.553, 0.0, -0.629], [-8.812, -2.67, -0.629], [-3.777, 1.78, 0.629], [-5.036, -0.89, 0.629], [-6.294, -5.341, 0.629], [-2.518, -0.89, 0.629], [-6.294, -1.78, 0.629], [-7.553, -4.451, 0.629], [-8.812, -1.78, 0.629], [-5.036, 2.67, 0.629], [-3.777, -1.78, 0.629], [-5.036, -4.451, 0.629], [-6.294, 1.78, 0.629], [-7.553, -0.89, 0.629], [-7.553, -3.561, 1.888], [-3.777, 0.89, 1.888], [-5.036, -3.561, 1.888], [-1.259, 0.89, 1.888], [-5.036, 0.0, 1.888], [-6.294, -2.67, 1.888], [-7.553, 0.0, 1.888], [-8.812, -2.67, 1.888], [-2.518, 0.0, 1.888], [-3.777, -2.67, 1.888], [-5.036, 3.561, 1.888], [-6.294, 0.89, 1.888], [-6.294, -1.78, 3.147], [-7.553, -4.451, 3.147], [-3.777, -1.78, 3.147], [-5.036, -4.451, 3.147], [-3.777, 1.78, 3.147], [-5.036, -0.89, 3.147], [-6.294, 1.78, 3.147], [-7.553, -0.89, 3.147], [-6.294, -5.341, 3.147], [-2.518, -0.89, 3.147], [-8.812, -1.78, 3.147], [-5.036, 2.67, 3.147], [-7.552, -3.558, 4.402], [-2.515, -3.56, 4.406], [-6.291, 0.89, 4.406], [-5.034, -3.559, 4.406], [-8.812, -2.669, 4.406], [-5.031, 0.0, 4.404], [-6.292, -2.669, 4.406], [-3.774, -2.67, 4.407], [-5.035, -7.12, 4.405], [-1.257, 0.892, 4.408], [-3.774, 0.892, 4.407], [-2.516, 0.001, 4.407], [-7.554, -4.453, 5.657], [-5.032, -0.889, 5.662], [-7.549, -0.891, 5.664], [-3.773, -5.339, 5.665], [-5.033, -4.451, 5.665], [-5.04, 2.67, 5.663], [-6.299, 1.782, 5.664], [-3.775, -1.78, 5.668], [-6.29, -1.78, 5.665], [-3.78, 1.783, 5.667], [-2.52, -0.886, 5.669], [-6.293, -5.338, 5.669], [-5.033, 0.0, 6.916], [-7.549, -3.562, 6.909], [-6.294, 0.889, 6.921], [-8.812, -2.676, 6.918], [-7.552, -0.003, 6.926], [-1.263, 0.892, 6.932], [-5.034, -3.559, 6.927], [-3.773, -2.674, 6.927], [-0.006, 0.003, 6.92], [-6.289, -2.673, 6.925], [-3.775, 0.89, 6.928], [-2.52, 0.003, 6.936], [-5.021, -0.904, 8.185], [-7.552, -0.914, 8.172], [-7.544, -4.459, 8.181], [-1.267, -1.76, 8.184], [-3.783, -5.327, 8.182], [-5.039, 2.656, 8.164], [-6.28, -1.774, 8.18], [-3.767, 1.793, 8.187], [-5.033, -4.446, 8.196], [-6.288, -5.34, 8.212], [-2.52, -0.883, 8.205], [-3.764, -1.787, 8.207], [-7.561, -3.508, 9.326], [-5.044, 0.054, 9.327], [-8.816, -2.704, 9.387], [-6.302, 0.861, 9.387], [-0.022, -0.014, 9.424], [-2.527, -3.582, 9.426], [-3.769, -2.697, 9.453], [-1.266, 0.867, 9.455], [-6.269, -2.68, 9.45], [-3.767, 0.889, 9.462], [-5.019, -3.568, 9.486], [-2.512, 0.004, 9.496], [-4.939, 2.764, 10.719], [-7.406, -0.811, 10.735], [-6.386, -1.86, 10.76], [-3.898, 1.733, 10.79], [-5.01, -5.314, 11.148], [-2.513, -1.743, 11.166], [-7.765, -3.557, 11.431], [-5.27, 0.008, 11.433], [-6.387, -4.384, 12.779], [-3.874, -0.835, 12.757], [-5.275, -2.503, 12.726], [-2.685, 0.996, 12.768], [-8.962, -2.528, 12.878], [-6.448, 1.023, 12.903], [-5.204, 2.795, 12.844], [-7.719, -0.752, 12.871], [-5.246, -5.307, 14.391], [-2.628, -1.576, 14.404], [-5.217, 0.02, 14.464], [-7.647, -3.398, 14.478], [-1.404, 0.112, 14.422], [-6.419, -1.7, 14.439], [-6.438, 0.997, 16.014], [-6.425, -4.349, 16.028], [-8.958, -2.562, 16.045], [-3.919, -0.791, 16.045], [-5.218, -2.572, 16.157], [-5.24, 2.79, 16.186], [-7.649, -0.787, 16.16], [-2.64, 1.009, 16.13], [-5.134, 0.112, 17.554], [-5.153, -5.228, 17.568], [-2.704, -1.668, 17.555], [-7.749, -3.454, 17.557], [-6.425, -1.676, 17.665], [-1.418, 0.114, 17.671], [-3.901, -3.46, 17.678], [-3.933, 1.89, 17.704]]}}], "run_times": ["structure search with the learned potential PET-MAD, 2 runs (240 to 252 atoms): 1,199 to 1,240 s each on 16 vCPUs (AMD EPYC, Intel Xeon).", "r²SCAN relaxation in our DFT code, 2 runs (240 to 252 atoms): 299 to 852 s each on 16 vCPUs (AMD EPYC, Intel Xeon).", "r²SCAN single point in our DFT code (252 atoms): 597 s on 16 vCPUs (AMD EPYC).", "r²SCAN single point in our DFT code (240 atoms): 133 s on 16 vCPUs (Intel Xeon)."]}